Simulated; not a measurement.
{"formula": "Sr3PdZn", "space_group": "P2_1/m", "property": "orbital make-up of the electronic states", "method": {"name": "r²SCAN, with Löwdin's projections of the states", "program": "our DFT code", "known_error": "In our tests on 61 crystals, our DFT code and VASP agreed within 0.05 eV on a centre and 1 point on a share nine times in ten, but another choice of orbitals often changes a share by 10 to 60% of itself, and typically moves a centre by 0.1 eV, or by 0.3 for an early metal's d and 0.7 for a metal's p."}, "notes": ["Our DFT code projects the states on free atoms' orbitals, made orthogonal by Löwdin's method, and our own script averages over energy, so counts and shares are approximate.", "A shell's centre is the mean energy of the middle 80% of its filled states, over all its element's atoms, and its marks are the means around their 10% and 90% points. Its count includes its share of the bonds, so a formally empty shell has one too.", "In our tests against measurement (in arXiv:1505.05245 and arXiv:2007.11150), r²SCAN put the d states of Zn and Cd 1.6 to 3.2 eV too high.", "Energies are from the Fermi level, and states are counted down to −12 eV, or −17 for Zn 3d. A shell may have gaps between its marks, so its centre is a mean and needn't be a level. Weight in a distant band can pull a mark far out, and the centre too.", "Densities of states are of both spins, and are converged to about 5%, except beside narrow peaks and in dips. Those at the Fermi level are averaged over about 0.1 eV, so beside a steep edge they take in its tail.", "The rest of the states lies in shells that aren't named, such as most elements' outer s, or in no orbital, as between the atoms. Most metals' empty p shells aren't projected on, so their neighbours' counts and shares take in part of that weight.", "The empty d shell of Sr is projected on for the shares, and not for the counts.", "The d shell of Sr is wide enough to take in part of the neighbours' states, so its weight at the Fermi level can be too high."], "values": {"filled_shells": {"Pd 4d": {"electrons_per_atom": 9.7, "centre_eV": -2.9, "lower_mark_eV": -3.2, "upper_mark_eV": -2.6}, "Zn 3d": {"electrons_per_atom": 10.0, "centre_eV": -7.41, "lower_mark_eV": -7.5, "upper_mark_eV": -7.4}}, "states_at_the_fermi_level_per_eV_per_atom": 0.83, "mean_states_per_eV_per_atom_in_ranges_from_the_fermi_level": {"−1.5 to 0 eV": 0.47, "−0.3 to 0 eV": 0.71, "0 to 0.3 eV": 0.82, "0 to 1.5 eV": 0.93}, "shares_at_the_fermi_level_percent": {"Sr 4d": 64, "Pd 4d": 3, "the rest": 34}, "states_at_the_fermi_level_per_eV_per_atom_of_its_element": {"Sr 4d": 0.88, "Pd 4d": 0.11, "Zn 3d": 0.006}}, "structure": {"cell": {"a": 7.42, "b": 4.305, "c": 11.191, "beta": 102.47}, "sites": [["Sr", "2e", 0.2244, 0.25, 0.0715], ["Sr", "2e", 0.2512, 0.25, 0.4392], ["Sr", "2e", 0.7632, 0.25, 0.239], ["Pd", "2e", 0.9207, 0.25, 0.7728], ["Zn", "2e", 0.5678, 0.25, 0.7213]], "relaxed_in": "r²SCAN", "starting_structure": "a calculated one from the Alexandria database"}, "ground_state": {"method": "r²SCAN", "program": "our DFT code", "energy_above_hull_meV_per_atom": 45, "magnetic_order": "none"}, "notes_on_the_results": {"notes": ["Within 1.5 eV of the Fermi level the density of states, per eV and atom and averaged over about 0.1 eV, is highest (1.11) at +0.75 eV. Within 1.5 eV of the Fermi level it is lowest (0.30) at −0.65 eV."]}, "run_times": {"this_property": ["Our DFT code, r²SCAN single point with density of states, 2 runs (10 atoms, 160 k-points, 810-point k-mesh for the density of states): 41 to 45 s each on 16 vCPUs (AMD EPYC).", "Of these, the runs added for the analysis of the shells (methods run: r²SCAN) used 11 vCPU-minutes.", "Of these, the runs added for the analysis of the Fermi level (methods run: r²SCAN) used 12 vCPU-minutes.", "A calculation may also rest on runs that weren't added for it."]}}